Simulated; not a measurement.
{"formula": "Ba3AgAl4", "space_group": "Pmmn", "property": "orbital make-up of the electronic states", "method": {"name": "r²SCAN, with Löwdin's projections of the states", "program": "our DFT code", "known_error": "In our tests on 61 crystals, our DFT code and VASP agreed within 0.05 eV on a centre and 1 point on a share nine times in ten, but another choice of orbitals often changes a share by 10 to 60% of itself, and typically moves a centre by 0.1 eV, or by 0.3 for an early metal's d and 0.7 for a metal's p."}, "notes": ["Our DFT code projects the states on free atoms' orbitals, made orthogonal by Löwdin's method, and our own script averages over energy, so counts and shares are approximate.", "A shell's centre is the mean energy of the middle 80% of its filled states, over all its element's atoms, and its marks are the means around their 10% and 90% points. Its count includes its share of the bonds, so a formally empty shell has one too.", "Energies are from the Fermi level, and states are counted down to −12 eV, or −17 for Ba 5p and Al 3p. A shell may have gaps between its marks, so its centre is a mean and needn't be a level. Weight in a distant band can pull a mark far out, and the centre too.", "Densities of states are of both spins, and are converged to about 5%, except beside narrow peaks and in dips. Those at the Fermi level are averaged over about 0.1 eV, so beside a steep edge they take in its tail.", "The rest of the states lies in shells that aren't named, such as most elements' outer s, or in no orbital, as between the atoms. Most metals' empty p shells aren't projected on, so their neighbours' counts and shares take in part of that weight.", "The empty d shell of Ba is projected on for the shares, and not for the counts.", "The d shell of Ba is wide enough to take in part of the neighbours' states, so its weight at the Fermi level can be too high.", "These states are calculated without spin–orbit coupling, which would split Ba 5p."], "structure": {"origin_choice": 2, "cell": {"a": 6.188, "b": 12.814, "c": 6.464}, "sites": [["Ba", "2a", 0.25, 0.25, 0.0308], ["Ba", "4e", 0.25, 0.5039, 0.6873], ["Ag", "2b", 0.25, 0.75, 0.8173], ["Al", "4e", 0.25, 0.6421, 0.1881], ["Al", "4f", 0.5103, 0.25, 0.5347]], "relaxed_in": "r²SCAN", "starting_structure": "a calculated one from the Alexandria database"}, "values": {"filled_shells": {"Ba 5p": {"electrons_per_atom": 6.0, "centre_eV": -14.06, "lower_mark_eV": -14.4, "upper_mark_eV": -13.8}, "Ag 4d": {"electrons_per_atom": 9.8, "centre_eV": -5.28, "lower_mark_eV": -5.6, "upper_mark_eV": -4.6}, "Al 3p": {"electrons_per_atom": 2.7, "centre_eV": -1.78, "lower_mark_eV": -6.0, "upper_mark_eV": -0.3}}, "states_at_the_fermi_level_per_eV_per_atom": 0.35, "mean_states_per_eV_per_atom_in_ranges_from_the_fermi_level": {"−1.5 to 0 eV": 0.72, "−0.3 to 0 eV": 0.63, "0 to 0.3 eV": 0.3, "0 to 1.5 eV": 0.53}, "shares_at_the_fermi_level_percent": {"Al 3p": 56, "Ba 5d": 29, "Ag 4d": 2, "the rest": 13}, "states_at_the_fermi_level_per_eV_per_atom_of_its_element": {"Ba 5d": 0.27, "Ag 4d": 0.053, "Al 3p": 0.39}}, "ground_state": {"method": "r²SCAN", "program": "our DFT code", "energy_above_hull_meV_per_atom": 46, "magnetic_order": "none"}, "notes_on_the_results": {"notes": ["Within 1.5 eV of the Fermi level the density of states, per eV and atom and averaged over about 0.1 eV, is highest (1.03) at −0.60 eV. It stays above half of that from −1.33 to −0.08 eV. Within 1.5 eV of the Fermi level it is lowest (0.30) at +0.10 eV."]}, "run_times": {"this_property": ["Our DFT code, r²SCAN single point with density of states, 2 runs (16 atoms, 108 k-points, 550-point k-mesh for the density of states): 36 to 44 s each on 16 vCPUs (AMD EPYC).", "Of these, the runs added for the analysis of the shells (methods run: r²SCAN) used 12 vCPU-minutes.", "Of these, the runs added for the analysis of the Fermi level (methods run: r²SCAN) used 9.6 vCPU-minutes.", "A calculation may also rest on runs that weren't added for it."]}}